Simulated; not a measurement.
{"series": "Permittivity and gap: rutile TiO₂ with 1 Zr for Ti in 8 formula units, as a (110) film clamped to the lattice of an electrode", "what_changes": "the electrode", "about": "These values are gathered from the members' own records, and the series may have further members that aren't given here. A pair of members is compared in the methods that have both. The methods disagree on it if two put it in opposite orders, each by more than any stated margin, and it's otherwise too close to tell if one is within that margin. Signs are counted likewise. A percentage is null where the mean size is within the margin. Agreement between methods doesn't show that they're right.", "quantities": [{"quantity": "1000 over the static permittivity normal to the film", "methods_and_checks": ["DFT in VASP at 0 K, in small ordered cells, from structures that the learned potential PET-MAD proposed. Each functional has its own relaxations. A ferroelectric cell's permittivity is that of one frozen domain. So a dopant or strain that makes it more polar can lower it here, and yet raise it at room temperature, by bringing the Curie point nearer. No such permittivity has a check against measurements. Of the checks against measurements that bear on such cells, r²SCAN+rVV10 passed 1 and missed 4, as the members' records say. It missed the check of changes with doping and alloying. A doped cell is one arrangement in one shape of cell, either of which can decide the sign of a change. Undoped rutile TiO₂ is much too soft here. Its permittivity in r²SCAN+rVV10 is about 270 along a and 440 along c, against a measured 90 and 167 at room temperature, and 115 and 251 at 4 K (Samara and Peercy). So it probably turns polar too readily with strain or dopants. In PBEsol even the stress-free crystal distorts, by its vibration at (½, ½, ¼), which the real one doesn't."], "members": [{"member": "IrO₂", "note": "By formal charges, its ions' shifts give a polarisation in µC/cm² of 23 in r²SCAN+rVV10, 31.6 in PBEsol and 20.4 in the LDA. Its own record lists a doubt.", "r²SCAN+rVV10": 4.5, "PBEsol": 5.1, "LDA": 5.8}, {"member": "MoO₂", "note": "By formal charges, its ions' shifts give a polarisation in µC/cm² of 5.3 in r²SCAN+rVV10, 5.2 in PBEsol and 4.7 in the LDA. Its own record lists a doubt.", "r²SCAN+rVV10": 13.3, "PBEsol": 10.8, "LDA": 14.5}, {"member": "RuO₂", "note": "By formal charges, its ions' shifts give a polarisation in µC/cm² of 4 in r²SCAN+rVV10, 4.9 in PBEsol and 4.1 in the LDA. Its own record lists a doubt.", "r²SCAN+rVV10": 3.6, "PBEsol": 3.6, "LDA": 5.6}, {"member": "SnO₂", "note": "By formal charges, its ions' shifts give a polarisation in µC/cm² of 20.7 in r²SCAN+rVV10, 23.7 in PBEsol and 27 in the LDA. Its own record lists a doubt.", "r²SCAN+rVV10": 9.3, "PBEsol": 12.4, "LDA": 10.4}], "agreement": {"margin": 0.4, "all methods": {"on_each_member's_sign": {"agree": 4, "disagree": 0}, "on_each_pair's_order": {"agree": 4, "disagree": 1, "too_close_to_tell": 1}}, "PBEsol against r²SCAN+rVV10": {"on_each_member's_sign": {"agree": 4, "disagree": 0}, "on_each_pair's_order": {"agree": 5, "disagree": 1}, "mean_difference": 0.3, "mean_absolute_difference_as_percent_of_the_mean_size": 20.2, "mean_absolute_difference_in_changes_between_members_as_percent_of_their_mean_size": 51.3}, "LDA against r²SCAN+rVV10": {"on_each_member's_sign": {"agree": 4, "disagree": 0}, "on_each_pair's_order": {"agree": 5, "disagree": 0, "too_close_to_tell": 1}, "mean_difference": 1.4, "mean_absolute_difference_as_percent_of_the_mean_size": 18.2, "mean_absolute_difference_in_changes_between_members_as_percent_of_their_mean_size": 8.3}}}, {"quantity": "1000 over the mean static permittivity", "methods_and_checks": ["DFT in VASP at 0 K, in small ordered cells, from structures that the learned potential PET-MAD proposed. Each functional has its own relaxations. A ferroelectric cell's permittivity is that of one frozen domain. So a dopant or strain that makes it more polar can lower it here, and yet raise it at room temperature, by bringing the Curie point nearer. No such permittivity has a check against measurements. Of the checks against measurements that bear on such cells, r²SCAN+rVV10 passed 1 and missed 4, as the members' records say. It missed the check of changes with doping and alloying. A doped cell is one arrangement in one shape of cell, either of which can decide the sign of a change. Undoped rutile TiO₂ is much too soft here. Its permittivity in r²SCAN+rVV10 is about 270 along a and 440 along c, against a measured 90 and 167 at room temperature, and 115 and 251 at 4 K (Samara and Peercy). So it probably turns polar too readily with strain or dopants. In PBEsol even the stress-free crystal distorts, by its vibration at (½, ½, ¼), which the real one doesn't."], "members": [{"member": "IrO₂", "note": "By formal charges, its ions' shifts give a polarisation in µC/cm² of 23 in r²SCAN+rVV10, 31.6 in PBEsol and 20.4 in the LDA. In PBEsol a direction is too flat to resolve, so the value may be as low as 0. Its own record lists a doubt.", "r²SCAN+rVV10": 3.6, "PBEsol": 2.8, "LDA": 4.3}, {"member": "MoO₂", "note": "By formal charges, its ions' shifts give a polarisation in µC/cm² of 5.3 in r²SCAN+rVV10, 5.2 in PBEsol and 4.7 in the LDA. Its own record lists a doubt.", "r²SCAN+rVV10": 16.7, "PBEsol": 14.6, "LDA": 17.1}, {"member": "RuO₂", "note": "By formal charges, its ions' shifts give a polarisation in µC/cm² of 4 in r²SCAN+rVV10, 4.9 in PBEsol and 4.1 in the LDA. Its own record lists a doubt.", "r²SCAN+rVV10": 1.6, "PBEsol": 1.9, "LDA": 3.2}, {"member": "SnO₂", "note": "By formal charges, its ions' shifts give a polarisation in µC/cm² of 20.7 in r²SCAN+rVV10, 23.7 in PBEsol and 27 in the LDA. Its own record lists a doubt.", "r²SCAN+rVV10": 9.4, "PBEsol": 8.2, "LDA": 8.3}], "agreement": {"margin": 0.4, "all methods": {"on_each_member's_sign": {"agree": 4, "disagree": 0}, "on_each_pair's_order": {"agree": 6, "disagree": 0}}, "PBEsol against r²SCAN+rVV10": {"on_each_member's_sign": {"agree": 4, "disagree": 0}, "on_each_pair's_order": {"agree": 6, "disagree": 0}, "mean_difference": -0.95, "mean_absolute_difference_as_percent_of_the_mean_size": 14.1, "mean_absolute_difference_in_changes_between_members_as_percent_of_their_mean_size": 14.9}, "LDA against r²SCAN+rVV10": {"on_each_member's_sign": {"agree": 4, "disagree": 0}, "on_each_pair's_order": {"agree": 6, "disagree": 0}, "mean_difference": 0.4, "mean_absolute_difference_as_percent_of_the_mean_size": 12.1, "mean_absolute_difference_in_changes_between_members_as_percent_of_their_mean_size": 16.4}}}, {"quantity": "the permittivity between fields of ±1 MV/cm normal to the film", "methods_and_checks": ["DFT in VASP at 0 K, in small ordered cells, from structures that the learned potential PET-MAD proposed. Each functional has its own relaxations. Of the checks against measurements that bear on such cells, r²SCAN+rVV10 passed none and missed 1, as the members' records say. A doped cell is one arrangement in one shape of cell, either of which can decide the sign of a change."], "members": [{"member": "IrO₂", "note": "The field switches it in r²SCAN+rVV10 and PBEsol. Its own record lists a doubt.", "r²SCAN+rVV10": 260.0, "PBEsol": 202.0, "LDA": 168.0}, {"member": "MoO₂", "note": "Its own record lists a doubt.", "r²SCAN+rVV10": 73.9, "PBEsol": 88.2, "LDA": 67.6}, {"member": "RuO₂", "note": "The field switches it in r²SCAN+rVV10 and PBEsol. Its own record lists a doubt.", "r²SCAN+rVV10": 345.0, "PBEsol": 366.0, "LDA": 212.0}, {"member": "SnO₂", "note": "The field switches it in PBEsol. Its own record lists a doubt.", "r²SCAN+rVV10": 86.7, "PBEsol": 94.4, "LDA": 79.4}], "agreement": {"margin": 6.4, "all methods": {"on_each_member's_sign": {"agree": 4, "disagree": 0}, "on_each_pair's_order": {"agree": 5, "disagree": 0, "too_close_to_tell": 1}}, "PBEsol against r²SCAN+rVV10": {"on_each_member's_sign": {"agree": 4, "disagree": 0}, "on_each_pair's_order": {"agree": 5, "disagree": 0, "too_close_to_tell": 1}, "mean_difference": -3.75, "mean_absolute_difference_as_percent_of_the_mean_size": 13.2, "mean_absolute_difference_in_changes_between_members_as_percent_of_their_mean_size": 24.7}, "LDA against r²SCAN+rVV10": {"on_each_member's_sign": {"agree": 4, "disagree": 0}, "on_each_pair's_order": {"agree": 6, "disagree": 0}, "mean_difference": -59.7, "mean_absolute_difference_as_percent_of_the_mean_size": 31.2, "mean_absolute_difference_in_changes_between_members_as_percent_of_their_mean_size": 47.1}}}, {"quantity": "the gap, in eV", "methods_and_checks": ["DFT in VASP at 0 K, in small ordered cells, from structures that the learned potential PET-MAD proposed. Each functional has its own relaxations, but for the hybrids and any G₀W₀, which are on the r²SCAN+rVV10 structures. Of the checks against measurements that bear on such cells, HSE06 passed 1 and missed none, as the members' records say. A doped cell is one arrangement in one shape of cell, either of which can decide the sign of a change."], "members": [{"member": "IrO₂", "note": "Its own record lists a doubt.", "r²SCAN+rVV10": 2.45, "PBEsol": 2.13, "LDA": 2.04, "HSE06": 3.63, "dielectric-dependent hybrid": 3.3}, {"member": "MoO₂", "note": "Its own record lists a doubt.", "r²SCAN+rVV10": 2.52, "PBEsol": 2.13, "LDA": 2.08, "HSE06": 3.68, "dielectric-dependent hybrid": 3.5}, {"member": "RuO₂", "note": "Its own record lists a doubt.", "r²SCAN+rVV10": 2.34, "PBEsol": 1.99, "LDA": 1.95, "HSE06": 3.56, "dielectric-dependent hybrid": 3.18}, {"member": "SnO₂", "note": "Its own record lists a doubt.", "r²SCAN+rVV10": 2.58, "PBEsol": 2.27, "LDA": 2.21, "HSE06": 3.79, "dielectric-dependent hybrid": 3.59}], "agreement": {"margin": 0.02, "all methods": {"on_each_member's_sign": {"agree": 4, "disagree": 0}, "on_each_pair's_order": {"agree": 5, "disagree": 0, "too_close_to_tell": 1}}, "PBEsol against r²SCAN+rVV10": {"on_each_member's_sign": {"agree": 4, "disagree": 0}, "on_each_pair's_order": {"agree": 5, "disagree": 0, "too_close_to_tell": 1}, "mean_difference": -0.343, "mean_absolute_difference_as_percent_of_the_mean_size": 13.9, "mean_absolute_difference_in_changes_between_members_as_percent_of_their_mean_size": 34.2}, "LDA against r²SCAN+rVV10": {"on_each_member's_sign": {"agree": 4, "disagree": 0}, "on_each_pair's_order": {"agree": 6, "disagree": 0}, "mean_difference": -0.403, "mean_absolute_difference_as_percent_of_the_mean_size": 16.3, "mean_absolute_difference_in_changes_between_members_as_percent_of_their_mean_size": 29.1}, "HSE06 against r²SCAN+rVV10": {"on_each_member's_sign": {"agree": 4, "disagree": 0}, "on_each_pair's_order": {"agree": 6, "disagree": 0}, "mean_difference": 1.19, "mean_absolute_difference_as_percent_of_the_mean_size": 48.2, "mean_absolute_difference_in_changes_between_members_as_percent_of_their_mean_size": 26.6}, "dielectric-dependent hybrid against r²SCAN+rVV10": {"on_each_member's_sign": {"agree": 4, "disagree": 0}, "on_each_pair's_order": {"agree": 6, "disagree": 0}, "mean_difference": 0.92, "mean_absolute_difference_as_percent_of_the_mean_size": 37.2, "mean_absolute_difference_in_changes_between_members_as_percent_of_their_mean_size": 81.0}}}]}